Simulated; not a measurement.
{"formula": "Ba8RhPt2Zn", "space_group": "P2/m", "property": "plasma frequency and Fermi velocity", "method": {"name": "r²SCAN", "program": "The DFT code and BoltzTraP2 26.3.1", "known_error": "In our tests on 28 metals, its plasma frequencies missed the measured ones by 13% in the median and were mostly too high, most of all in the magnets Fe and FeSn, at 1.7 and 2.6 times the measured."}, "notes": ["BoltzTraP2 interpolated the bands from 296 irreducible k-points. The sums over the Fermi surface are at 300 K, without spin–orbit coupling. The plasma frequency is Drude's, unscreened. All electrons are taken to have one mean free path λ, which isn't calculated. Correlations that make electrons heavier are left out.", "These are the figures of the magnetic order that is given, and can change much with that order."], "caution": "The crystal's structure or ground state is in some doubt; see the notes after the results.", "values": {"plasma_frequency_eV": 1.66, "rms_fermi_velocity_1e5_m_per_s": 3.0, "resistivity_times_mean_free_path_1e-16_ohm_m2": 55.9, "lowest_plasma_frequency_eV": 1.44, "highest_plasma_frequency_eV": 1.85, "resistivity_times_mean_free_path_along_best_axis_1e-16_ohm_m2": 46.8, "resistivity_times_mean_free_path_along_worst_axis_1e-16_ohm_m2": 72.2, "spin_polarisation_of_current_percent": 9}, "structure": {"cell": {"a": 7.532, "b": 9.474, "c": 7.581, "beta": 90.95}, "sites": [["Ba", "2m", 0.286, 0, 0.6975], ["Ba", "2n", 0.3067, 0.5, 0.6781], ["Ba", "4o", 0.21, 0.2302, 0.1943], ["Rh", "1a", 0, 0, 0], ["Pt", "2l", 0.5, 0.2451, 0.5], ["Zn", "1b", 0, 0.5, 0]], "relaxed_in": "r²SCAN", "starting_structure": "a calculated one from the Alexandria database"}, "ground_state": {"method": "r²SCAN", "program": "dft", "energy_above_hull_meV_per_atom": 71, "magnetic_order": "ferromagnetic", "kind_of_order_is_decided_in_this_method": false}, "notes_on_the_results": {"notes": ["The plasma frequency is 1.85 eV along b, 1.67 at 18° from [101] and 1.44 at 17° from [10−1], with a root mean square of 1.66.", "The resistivity times λ is 46.8 × 10⁻¹⁶ Ω m² along b, 54.2 at 20° from [101] and 72.2 at 19° from [10−1], with a harmonic mean of 55.9.", "The mean plasma frequency is 1.23 eV for the majority spin and 1.12 eV for the minority spin, which add in squares. In these sums the two spins have 0.32 and 0.21 states per eV and atom, with root-mean-square velocities of 2.85 and 3.21 × 10⁵ m/s. With one relaxation time, the current's spin polarisation is 9%, in favour of the majority spin.", "The remaining notes are on the crystal's structure and ground state.", "The magnetic order is undecided, since no order with opposed spins was tried. DFT often gives a metal weak moments that the real one lacks, so this one's may not be real."]}, "run_times": {"this_property": ["r²SCAN single point with band energies, 5 runs (12 atoms, 160 k-points, spin-polarised): from 1.8 min (bands at 50 k-points) to 3.1 min (bands at 320 k-points) on 16 vCPUs, summing to 12 min.", "BoltzTraP2, band interpolation and Boltzmann transport, 3 runs (12 atoms, 14 bands): from 2 s (50 irreducible k-points) to 4 s (296 irreducible k-points) on 4 vCPUs (AMD EPYC), summing to 9 s.", "Together these used 3.2 vCPU-hours."]}}